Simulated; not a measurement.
{"formula": "Cs2CuAuBr2Cl4", "space_group": "I4/mmm", "property": "Bader charges", "method": {"name": "r²SCAN+rVV10, with Bader's analysis of the density", "program": "our DFT code", "known_error": "In our tests on over 100 crystals, our DFT code's and VASP's mean charges of an element differed by 0.01 e in the median, and by about 0.3 e at most, in perchlorates, where our DFT code's match a calculation with all the electrons."}, "notes": ["A Bader charge is not an oxidation state: in a salt it's usually smaller, and in an alloy it also counts how the atoms share the space.", "Our own script averages the atoms' charges, and gives any maximum of the density on a bond between two like atoms of a non-metal or metalloid to those atoms.", "The values leave out spin–orbit coupling.", "The remaining notes are on the crystal's structure and ground state.", "r²SCAN binds monovalent Cu in halides too weakly against divalent Cu and the metal, by 0.3 to 0.5 eV for each Cu atom in our tests against measurement. So it makes the real CuCl, CuBr and CuI unstable, and halides with less Cu too stable.", "r²SCAN+rVV10 puts Cu's and Ag's filled d levels too high, so such a compound's gap is typically 1 to 2 eV too narrow, and can close."], "structure": {"cell": {"a": 7.201, "c": 11.006}, "sites": [["Cs", "4d", 0, 0.5, 0.25], ["Cu", "2a", 0, 0, 0], ["Au", "2b", 0, 0, 0.5], ["Br", "4e", 0, 0, 0.2089], ["Cl", "8h", 0.2677, 0.2677, 0]], "relaxed_in": "r²SCAN+rVV10", "starting_structure": "a calculated one from the Open Quantum Materials Database"}, "values": {"mean_charges_e": {"Cs": 0.87, "Cu": 0.72, "Au": 0.73, "Br": -0.58, "Cl": -0.5}, "mean_basin_volumes_Å3": {"Cs": 36.3, "Cu": 12.9, "Au": 19.2, "Br": 33.5, "Cl": 28.4}}, "ground_state": {"method": "r²SCAN+rVV10", "program": "our DFT code", "energy_above_hull_meV_per_atom": 30, "magnetic_order": "none"}, "run_times": {"this_property": ["Our DFT code, r²SCAN+rVV10 single point with Bader charges (10 atoms, 5×5×5 k-mesh): 35 s on 4 vCPUs (Intel Xeon)."]}}